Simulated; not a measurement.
{"formula": "Sr3Mg2Cu2As4", "space_group": "P-3m1", "property": "point defect", "of": {"defect": "Al on Mg's site"}, "method": {"name": "HSE06 supercell at one k-point, with the atoms held where r²SCAN left them after a search in PBEsol, and corrected for its size", "program": "VASP 6.6.1, with our DFT code for the band gap and the permittivities, and pydefect 0.10.1 for the correction"}, "notes": ["Charges from +1 to −1 were calculated, in a supercell of 77 atoms whose images lie 11.4 Å apart. There, at one mean-value k-point, away from Γ, VASP relaxed eleven defect structures with PBEsol, and then, with r²SCAN, the best at each charge that the defect held. A relaxation stops, often at its first step in the second functional, once it is predicted to gain under 4 meV more in the first or 8 meV in the second, and that gain is counted. One that runs out of steps may have up to 50 meV left. The size correction (after Kumagai and Oba) uses a static permittivity of 15.8 to 16.1 by axis.", "Only the nearest neighbours are listed, so longer bonds may be left out.", "A shallow level's depth isn't the hybrid's own, since the model takes its mass and permittivity from the study in r²SCAN."], "caution": "Some of these results are doubtful; see the notes after them.", "values": {"host_band_gap_eV": 1.0, "stable_charges": [1, 0], "transition_levels": [{"charges": "+1/0", "above_valence_band_eV": 0.96, "below_conduction_band_eV": 0.04, "kind": "shallow donor"}]}, "structure": {"cell": {"a": 4.317, "c": 15.979}, "sites": [["Sr", "1a", 0, 0, 0], ["Sr", "2c", 0, 0, 0.265], ["Mg", "2d", "1/3", "2/3", 0.4405], ["Cu", "2d", "1/3", "2/3", 0.867], ["As", "2d", "1/3", "2/3", 0.1325], ["As", "2d", "1/3", "2/3", 0.6113]], "relaxed_in": "r²SCAN", "starting_structure": "a calculated one from the Alexandria database"}, "ground_state": {"method": "r²SCAN", "program": "our DFT code", "energy_above_hull_meV_per_atom": 7, "magnetic_order": "none"}, "notes_on_the_results": {"notes": ["VASP then ran HSE06 on three of the defect's structures and on the perfect cell, with the atoms held. Those are the states that were stable in r²SCAN or might become so, and the hybrid hasn't tested any other charge. The valence-band top is the perfect cell's highest level, moved by r²SCAN's step from its k-point to the true top, and the gap of 1.0 eV is HSE06's by our DFT code.", "As the Fermi level rises through the gap, the defect's charge goes from +1 to 0. (+1/0) is shallow: no deeper state of its electron was found, and a hydrogen-like model with a calculated band mass of 0.66 free-electron masses binds it by roughly 0.035 eV. No negative state was found to be stable in the gap (though the crossing (+1/−1) lies only 0.18 eV inside the conduction band).", "Counting from the valence-band top, the study from r²SCAN's energies, in the same gap, has (+1/0) shallow, about 0.035 eV from the conduction-band bottom by a hydrogen-like model.", "At a charge of +1, it has 4 As at 2.51 to 2.55 Å and 3 Mg at 3.15 Å, where Mg had 4 As at 2.63 to 2.73 Å and 3 Mg at 3.14 Å.", "In HSE06 some of the charge is in a band at a charge of 0, so that state is left out.", "At a charge of −1 the extra electrons spread widely from each of the search's usual starting structures that settled in PBEsol, whose conduction band lies too low. So four distorted starting structures were relaxed again at a k-point where that band lies 0.23 eV higher. The lowest structure that kept those electrons localised was relaxed in r²SCAN at the usual k-point, and kept them there too.", "These further numbers aren't settled. A state at a charge of 0 isn't counted, since some of the charge is in a band. If it is counted, then by HSE06's own states, at +1, 0 and −1, (+1/0) lies 0.00 eV inside the conduction band. The energy of so spread an electron depends on the cell. At its one k-point, the perfect crystal's lowest empty level lies 0.24 eV above the conduction-band bottom, and the electron gains up to 0.07 eV by exchange with itself.", "The remaining notes are on the crystal's structure and ground state.", "At its size, the gap in r²SCAN is typically 20 to 40% too narrow, by our tests, and can be under half the real one."], "on_the_method": {"known_error": "Twenty donors' levels were 0.13 eV from measured ones on average, but the eight deeper than 0.1 eV were 0.3 off and the worst 1.2."}}, "run_times": {"this_property": ["Our DFT code, r²SCAN single point (11 atoms, 54 k-points): 9 s on 4 vCPUs (AMD EPYC).", "Our DFT code, HSE06 single point with band energies, 2 runs (11 atoms, 98 k-points, bands at 1 k-point): 71 to 73 s each on 16 vCPUs (AMD EPYC).", "Our DFT code, r²SCAN single point with band energies (11 atoms, 98 k-points, bands at 4 k-points): 9 s on 4 vCPUs (AMD EPYC).", "Our DFT code, r²SCAN DFPT Γ-point phonons, permittivity and Born charges with their ground state (11 atoms, 98 k-points, 242-point k-mesh for the density and further k-points of its own for the field's response): 2.4 min on 16 vCPUs (AMD EPYC).", "pydefect, finite-size charge corrections, 13 runs: 2 to 4 s each on 4 vCPUs, summing to 32 s.", "Its runs, timed or not, include those on the perfect crystal, and the semilocal search for the defect's structures."]}}